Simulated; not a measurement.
{"formula": "Sr2CuRhO6", "space_group": "I4/m", "property": "optical response and colour of a metal", "method": {"name": "r²SCAN", "program": "dft", "known_error": "In our tests on 21 metals, its reflectance near 633 nm missed the measured one by 4 percentage points in the median, but by 19 to 28 in copper, TiN and AuAl₂, and in an earlier test by 38 in VN."}, "notes": ["The spectrum is that of independent particles, without local fields or spin–orbit coupling. The free electrons' damping isn't calculated, but taken as 0.1 eV. The transitions between bands are smeared by 0.1 eV, and their lifetimes, which would smooth peaks and dips, are left out.", "A reflectance is a flat surface's at normal incidence, and the colour is that of its mirror reflection in daylight. They and ε are means over polarisations. The film is free-standing and has that mean ε, and the sunlight is AM1.5G. The sphere is far smaller than the wavelength, and a value for a range is a mean over photon energy. The dip is the lowest clear local minimum from 390 to 750 nm, and its place is only rough.", "These are the figures of the magnetic order that is given, and can change much with that order. The plasma energy and colour can be far off if the moments are false.", "The lowest plasmon is taken as the first energy at which ε₁ rises through zero with an ε₂ under 2, or under 5 if that zero is sharp. The strongest peak of energy loss can lie far higher.", "The remaining notes are on the crystal's structure and ground state.", "Without a U, r²SCAN can turn an insulating oxide or halide with moments into a metal.", "r²SCAN can give a metal moments that are too large, or that the real one lacks, and can choose the wrong order."], "caution": "The crystal's structure or ground state is in some doubt; see the notes after the results.", "values": {"unscreened_plasma_energy_of_free_electrons_eV": 2.0, "least_unscreened_plasma_energy_over_polarisations_eV": 1.7, "polarisation_of_plasmon_and_onset": "along c", "lowest_plasmon_eV": 4.89, "interband_onset_eV": null, "width_of_clear_window_above_plasmon_eV": 0.0, "reflectance_percent": {"450 nm": 14, "550 nm": 39, "633 nm": 44, "650 nm": 44}, "permittivity_at_633_nm": {"ε1": -0.85, "ε2": 10}, "dip_in_reflectance": {"wavelength_nm": 470, "reflectance_percent": 13}, "interband_ε2": {"0.5 eV": 17, "0.75 eV": 13, "1 eV": 14, "1.25 eV": 10, "1.5 eV": 11, "2 eV": 9.2, "3 eV": 4.8, "5 eV": 2.1}, "plasmonic_quality_−ε1/ε2_at_633_nm": 0.09, "colour_CIELAB": {"L*": 66, "a*": 2, "b*": 33, "C*": 33}, "sunlight_absorbed_by_an_opaque_piece_percent": 62, "daylight_through_a_10_nm_film_percent": 57, "width_of_hyperbolic_range_eV": 0.0, "absorption_of_a_small_sphere_in_water_um2_per_um3": {"400 to 700 nm": 22, "700 to 1350 nm": 9.2}, "mean_interband_ε2_from_800_to_2500_nm": 13}, "structure": {"cell": {"a": 5.428, "c": 8.121}, "sites": [["Sr", "4d", 0, 0.5, 0.25], ["Cu", "2a", 0, 0, 0], ["Rh", "2b", 0, 0, 0.5], ["O", "4e", 0, 0, 0.2602], ["O", "8h", 0.2031, 0.3004, 0]], "relaxed_in": "r²SCAN", "starting_structure": "a calculated one from the Alexandria database"}, "ground_state": {"method": "r²SCAN", "program": "dft", "energy_above_hull_meV_per_atom": 25, "magnetic_order": "ferromagnetic"}, "notes_on_the_results": {"notes": ["The free electrons' plasma energy is 2.00 eV (1.7 across c and 2.5 along c). The plasmon is given for light polarised along c, where the crystal conducts best. That polarisation's ε₁ first rises through zero at 1.23 eV, but with an ε₂ of 7.5 that is too damped to count as a plasmon. The lowest zero that is sharp, or has little loss, is the plasmon at 4.89 eV. By axis, the lowest plasmons are: none under 8 eV (a zero at 0.39 eV is too damped) across c and 4.89 eV (a zero at 1.23 eV is too damped) along c.", "Up to 8 eV, the mean ε₂ of the transitions between bands has a local peak of 8.9 at 3.3 eV. For light polarised along c, the ε₂ of the transitions between bands is already over 1 at 0.3 eV, the lowest energy that is looked at, so no onset is given. It is over 1 at the plasmon, so no clear window, in which it would stay under 1, opens there.", "At 633 nm, depending on the polarisation, it reflects 43% across c and 47% along c, a contrast of 4 points.", "Between 0.5 and 5 eV, a small sphere of it in water absorbs with its most prominent peak at 4.80 eV, where its cross-section for each volume is 71 μm² per μm³ and ε is −0.03 + 3.4i. The sphere's plasmon needs ε₁ near −3.5 and a small ε₂.", "From 3.41 eV to 4.78 eV, ε₁ is negative for one polarisation and positive for another, and that is the widest of several such stretches. But to count as hyperbolic it has to be larger in size than ε₂ in both, and no such range is 0.05 eV wide. Within that stretch it comes nearest at 4.44 eV, where ε is 1.1 + 4.0i across c and −0.70 + 3.0i along c.", "The remaining notes are on the crystal's structure and ground state.", "The Cu and Rh ions lie on a symmetry axis and, by a rough count from the net moment, may have their d level partly filled, and no run started from a Jahn–Teller distortion that alternates from ion to ion. So r²SCAN could have missed a gap that needs such a distortion, or an order of the orbitals or charges.", "The ground state leaves out spin–orbit coupling, which is strong on Rh, and can change or remove the moments, and with them the order and any gap."]}, "run_times": {"this_property": ["r²SCAN single point with independent-particle optics (10 atoms, 864 k-points, 102 bands, k·p interpolation between the k-points, spin-polarised): 75 s on 16 vCPUs (AMD EPYC)."]}}